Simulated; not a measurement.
{"formula": "Th4Si3S", "space_group": "I4/mmm", "property": "plasma frequency and Fermi velocity", "method": {"name": "r²SCAN", "program": "The DFT code and BoltzTraP2 26.3.1", "known_error": "In our tests on 28 metals, its plasma frequencies missed the measured ones by 13% in the median and were mostly too high, most of all in the magnets Fe and FeSn, at 1.7 and 2.6 times the measured."}, "notes": ["BoltzTraP2 interpolated the bands from 100 irreducible k-points. The sums over the Fermi surface are at 300 K, without spin–orbit coupling. The plasma frequency is Drude's, unscreened. All electrons are taken to have one mean free path λ, which isn't calculated. Correlations that make electrons heavier are left out."], "structure": {"cell": {"a": 5.976, "c": 11.985}, "sites": [["Th", "4c", 0, 0.5, 0], ["Th", "4e", 0, 0, 0.2484], ["Si", "2a", 0, 0, 0], ["Si", "4d", 0, 0.5, 0.25], ["S", "2b", 0, 0, 0.5]], "relaxed_in": "r²SCAN", "starting_structure": "a calculated one from the Alexandria database"}, "values": {"plasma_frequency_eV": 3.34, "rms_fermi_velocity_1e5_m_per_s": 5.36, "resistivity_times_mean_free_path_1e-16_ohm_m2": 24.2, "lowest_plasma_frequency_eV": 2.93, "highest_plasma_frequency_eV": 3.53, "resistivity_times_mean_free_path_along_best_axis_1e-16_ohm_m2": 21.7, "resistivity_times_mean_free_path_along_worst_axis_1e-16_ohm_m2": 31.2}, "ground_state": {"method": "r²SCAN", "program": "dft", "energy_above_hull_meV_per_atom": 0, "magnetic_order": "none"}, "notes_on_the_results": {"notes": ["The plasma frequency is 3.53 eV in the ab plane and 2.93 along c, with a root mean square of 3.34. On their own k-mesh, these sums have 0.40 states per eV and atom at the Fermi level.", "The resistivity times λ is 21.7 × 10⁻¹⁶ Ω m² in the ab plane and 31.2 along c, with a harmonic mean of 24.2."]}, "run_times": {"this_property": ["r²SCAN single point with band energies, 2 runs (8 atoms, 200 k-points): 9 s (bands at 46 k-points) and 12 s (bands at 100 k-points) on 4 vCPUs (AMD EPYC).", "r²SCAN single point with band energies (8 atoms, 200 k-points, bands at 320 k-points): 12 s on 16 vCPUs (Intel Xeon).", "BoltzTraP2, band interpolation and Boltzmann transport, 2 runs (8 atoms, 5 bands): 3 s (46 irreducible k-points) and 3 s (100 irreducible k-points) on 4 vCPUs (AMD EPYC).", "Together these used 5.0 vCPU-minutes."]}}